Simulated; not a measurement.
{"formula": "Ba3MgRuIrO9", "space_group": "P-3m1", "property": "magnetic ground state among collinear orders", "method": {"name": "r²SCAN", "program": "The DFT code, and the DFT code for spin–orbit coupling, in r²SCAN's locally collinear form", "known_error": "On insulators without a U in our tests, it told rightly whether a magnet has a net moment or is an antiferromagnet in 124 of 135, missed measured ordered moments by 0.4 μB on average, and gave an order to 9 of 22 that really have none. Its competing phases and elements may have used one too. Put on one zero, their energies agreed within 0.13 meV per atom in nine of ten, but about one magnetic run in fifty ended in another state."}, "notes": ["The moments are spins alone, and a site's is that within a sphere whose radius is about 0.4 of its atom's shortest bond. That holds only a third to three quarters of a 4d or 5d ion's spin.", "A label such as O1 counts that element's sites, in the structure's order.", "The values with spin–orbit coupling rest on a further run, with no atom moved and the spins started along c. All the others leave it out.", "With spin–orbit coupling a gap in r²SCAN is usually too narrow, so it needn't be nearer the real one than the gap without.", "The magnetic orders were compared without spin–orbit coupling, which is strong on Ru and Ir, and can change which is lowest."], "caution": "Some of these results are doubtful; see the notes after them.", "structure": {"cell": {"a": 5.773, "c": 14.212}, "sites": [["Ba", "2c", 0, 0, 0.2488], ["Ba", "2d", "1/3", "2/3", 0.0883], ["Ba", "2d", "1/3", "2/3", 0.41], ["Mg", "1a", 0, 0, 0], ["Mg", "1b", 0, 0, 0.5], ["Ru", "2d", "1/3", "2/3", 0.6531], ["Ir", "2d", "1/3", "2/3", 0.8448], ["O", "6i", 0.1717, 0.8283, 0.583], ["O", "6i", 0.1709, 0.8291, 0.9181], ["O", "6i", 0.484, 0.516, 0.7498]], "relaxed_in": "r²SCAN", "starting_structure": "a calculated one from the Materials Project"}, "values": {"magnetic_order": "antiferromagnetic", "kind_of_order_is_decided_in_this_method": true, "net_moment_μB_per_formula_unit": 0.0, "site_moments_μB": {"Ru": [1.39, -1.39], "Ir": [0.67, -0.67], "O1": [0.2, -0.2], "O2": [0.21, -0.21, 0.16, -0.16]}, "with_spin_orbit": {"sizes_of_spin_moments_μB": {"Ru": 1.38, "Ir": 0.61, "O": {"from": 0.02, "to": 0.21}}}, "without_it_on_the_same_k_points": {"sizes_of_spin_moments_μB": {"Ru": 1.39, "Ir": 0.68, "O": {"from": 0.01, "to": 0.21}}}, "list_of_orders": [{"order": "spins opposed in all of the Ir–Ru pairs at 2.71 Å, all of the Ru–Ru pairs at 5.50 Å and none of the Ir–Ir pairs at 5.54 Å", "energy_meV_per_magnetic_atom": -24}, {"order": "the ground state's order (spins opposed in all of the Ir–Ru pairs at 2.71 Å, 2/3 of the Ru–Ru pairs at 5.50 Å and 1/3 of the Ir–Ir pairs at 5.54 Å)", "energy_meV_per_magnetic_atom": -16.5}, {"order": "spins opposed in all of the Ir–Ru pairs at 2.71 Å, 1/3 of the Ru–Ru pairs at 5.50 Å and 1/3 of the Ir–Ir pairs at 5.54 Å", "energy_meV_per_magnetic_atom": -8.5}, {"order": "Ir opposed to Ru (spins opposed in all of the Ir–Ru pairs at 2.71 Å, none of the Ru–Ru pairs at 5.50 Å and none of the Ir–Ir pairs at 5.54 Å)", "energy_meV_per_magnetic_atom": 0}]}, "ground_state": {"method": "r²SCAN", "program": "The DFT code, and the DFT code for spin–orbit coupling, in r²SCAN's locally collinear form", "energy_above_hull_meV_per_atom": 3}, "notes_on_the_results": {"notes": ["By their coarse meshes of k-points, the list's energies can be several meV off.", "Spins are opposed in all of the Ir–Ru pairs at 2.73 Å.", "This is the lowest state found from 19 collinear starts. The list's distances and energies, per Ru or Ir atom, are from rougher runs with fewer k-points, on the structure relaxed from parallel spins. With the two compared states relaxed and with the full k-points, this state lies 26 meV per Ru or Ir atom below the state that parallel spins led to. The order that is lowest in the list has no final run to set against this one, so the pattern of the opposed spins is in doubt. Some spins of a parallel start turned over by themselves, so there is no relaxed parallel state to compare with. The list leaves out further states, from −8.2 up.", "In its magnetic order, a distortion strains the crystal by up to 0.4% and shifts atoms by up to 0.02 Å, which is averaged out in the structure that is given. Before that averaging, Ir has 6 O at 1.92 to 2.04 Å.", "Without a U, the gap in r²SCAN of a compound with moments on an open d shell can be several times too narrow.", "The two runs' gaps are none with the coupling and 0.18 eV without it, where one under 0.05 eV counts as none. With the coupling, single spins ended up to 23° from their starting order and axis, so its changes include that. The spins' common axis was held where it started, and another may be lower in energy.", "With spin–orbit coupling, Ir's spin density can point many ways within each atom, and r²SCAN has no unique form for that. The run with it takes the locally collinear form, which follows the spin's direction at each point. The gap and Ir's spin can depend strongly on that choice, and on the code. The projected form, which is the DFT code's default and takes only the spin along one axis, tends to give narrower gaps, and the multicollinear form wider ones. None is known to be the most accurate.", "The integral of the spin density's size, whatever its direction, is 4.40 μB per formula unit with the coupling and 4.56 without it."]}}